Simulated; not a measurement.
{"formula": "ZnP2", "space_group": "P2_1/c", "property": "dielectric response", "method": {"name": "r²SCAN perturbation theory, at 0 K", "program": "dft", "known_error": "In our tests against measurements, in r²SCAN, electronic permittivities of main-group and closed-shell compounds were typically 4% too high (65 crystals), and static ones under 20 were 4% off (85, mostly measured at room temperature)."}, "notes": ["In our tests on crystals that have gaps under 1.5 eV and no Pb or Bi, the electronic permittivity was up to 40% off.", "The indices and the reflectance, at normal incidence, hold well below the gap and above the vibrations, and the polarisability is by Clausius and Mossotti's relation. A single permittivity is a mean over directions, and the single index and the reflectance follow from the mean electronic permittivity. The principal indices are listed lowest first, and the birefringence is their spread.", "Tensors have x along a and y in the plane of a and b, and a Born tensor is that of the atom at its site's listed position, with a row for each direction of the field. An element's sites are numbered in the structure's order.", "The listed frequencies are harmonic, at Γ and transverse, with each degenerate set given once. Stability away from Γ wasn't calculated."], "values": {"static_permittivity": 10.1, "electronic_permittivity": 9.07, "ionic_permittivity": 1.07, "refractive_index": 3.01, "principal_refractive_indices": [2.925, 2.954, 3.151], "birefringence": 0.227, "reflectance_below_the_gap": 0.251, "electronic_polarisability_Å3_per_formula_unit": 10.2, "static_permittivity_tensor": [[9.87, 0, -0.24], [0, 9.68, 0], [-0.24, 0, 10.9]], "electronic_permittivity_tensor": [[8.77, 0, -0.23], [0, 8.55, 0], [-0.23, 0, 9.88]], "born_charges_e": [{"site": "Zn1", "mean": 1.54, "tensor": [[1.49, 0.01, 0.02], [-0.07, 1.74, 0.09], [0.01, 0.12, 1.38]]}, {"site": "Zn2", "mean": 1.42, "tensor": [[1.61, -0.51, 0.05], [-0.57, 1.24, -0.15], [0, -0.1, 1.42]]}, {"site": "P1", "mean": -0.82, "tensor": [[-1.15, -0.04, -0.09], [-0.08, -0.41, 0.09], [-0.02, -0.23, -0.89]]}, {"site": "P2", "mean": -0.74, "tensor": [[-0.78, -0.05, 0.43], [0.01, -0.7, -0.04], [0.39, -0.02, -0.75]]}, {"site": "P3", "mean": -0.71, "tensor": [[-0.46, 0.03, -0.32], [0.03, -0.77, 0.05], [-0.29, 0.02, -0.9]]}, {"site": "P4", "mean": -0.69, "tensor": [[-0.71, -0.15, -0.09], [0.15, -1.11, 0.02], [-0.09, -0.06, -0.26]]}], "infrared_active_frequencies_cm-1": [97, 106, 107, 112, 115, 117, 133, 139, 154, 187, 209, 216, 226, 242, 246, 273, 282, 325, 330, 344, 353, 360, 366, 373, 404, 433, 437, 437, 444, 455, 455, 466, 468], "permittivity_that_each_adds": [0.02, 0.01, 0.01, 0.01, 0.0, 0.01, 0.0, 0.0, 0.03, 0.0, 0.01, 0.11, 0.19, 0.2, 0.31, 0.0, 0.0, 0.01, 0.04, 0.02, 0.0, 0.03, 0.01, 0.01, 0.01, 0.0, 0.01, 0.0, 0.0, 0.0, 0.0, 0.0, 0.01], "other_optical_frequencies_cm-1": [81, 88, 95, 97, 98, 107, 118, 128, 128, 132, 134, 139, 143, 173, 197, 218, 232, 264, 267, 285, 326, 327, 345, 352, 353, 364, 384, 397, 430, 434, 436, 443, 448, 457, 461, 466], "highest_polar_longitudinal_frequency_cm-1": 468}, "measured": ["Measured on ZnP2 (P41212): refractive index 3.115 (single crystal, at 632.8 nm, along c, 293 K).", "Measured: static permittivity 9.1 (along a).", "Measured: static permittivity 9.3 (along c)."], "structure": {"cell": {"a": 8.811, "b": 7.264, "c": 7.534, "beta": 102.35}, "sites": [["Zn", "4e", 0.082, 0.2472, 0.3945], ["Zn", "4e", 0.3923, 0.5962, 0.2244], ["P", "4e", 0.0766, 0.7439, 0.8949], ["P", "4e", 0.2351, 0.5191, 0.4401], ["P", "4e", 0.242, 0.5157, 0.9283], ["P", "4e", 0.3756, 0.573, 0.7166]], "relaxed_in": "r²SCAN", "starting_structure": "a calculated one from the Materials Project"}, "ground_state": {"method": "r²SCAN", "program": "dft", "energy_above_hull_meV_per_atom": 0, "magnetic_order": "none"}, "notes_on_the_results": {"notes": ["Of the 1.07 that the ions add to the mean permittivity, 0.31 comes from the vibration at 246 cm⁻¹ (kinetic energy 51% P and 49% Zn), 0.20 from that at 242 cm⁻¹ (69% P and 31% Zn) and 0.19 from that at 226 cm⁻¹ (50% P and 50% Zn). The lowest vibration that adds 0.1 or more is at 216 cm⁻¹ (54% Zn and 46% P), and adds 0.11. The polar vibrations' mean frequency, weighted by what each adds and taken over inverse squares, is 233 cm⁻¹. That leaves out those under 115 cm⁻¹, which together add only 0.05.", "The lowest optical vibration's kinetic energy is 65% Zn and 35% P, and the highest one's 100% P.", "The structure's symmetry forbids piezoelectricity.", "The remaining notes are on the crystal's structure and ground state.", "At its size, the gap in r²SCAN is typically 20 to 40% too narrow, by our tests, and can be under half the real one."]}, "run_times": {"this_property": ["r²SCAN DFPT Γ-point phonons, permittivity and Born charges with their ground state (24 atoms, 54 k-points, 360-point k-mesh for the field's response in a reduced basis): 20 min on 16 vCPUs (AMD EPYC)."]}}